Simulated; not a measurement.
{"formula": "PtBr3", "space_group": "R-3", "property": "spin–orbit splittings at the band edges", "method": {"name": "r²SCAN with spin–orbit coupling", "program": "dft", "known_error": "In our tests on 11 semiconductors with no atom heavier than tellurium, r²SCAN's split-off energies were typically 5% under the measured ones (in Carrier and Wei, arXiv:cond-mat/0403409), while its gaps are usually too narrow, and its spin splittings have had only one test against measurement (Sakano et al., arXiv:1205.3005)."}, "notes": ["The bands, and so the gap, were made self-consistent with spin–orbit coupling, with no atom moved.", "The crystal has an inversion, which with time reversal keeps every level twofold, so no band's spins are split.", "Coordinates of k are in the reciprocal axes of the conventional cell.", "The remaining notes are on the crystal's structure and ground state.", "In our tests on compounds of Rh, Ir, Pd, Pt or Au with oxygen or a halogen, the gap in r²SCAN+rVV10 was typically 30 to 50% narrower than HSE06's, which may itself be too wide."], "values": {"r²SCAN_gap_without_the_coupling_eV": 1.11, "r²SCAN_gap_with_the_coupling_eV": 1.05, "valence_top_at": "near k = (0.71, −0.26, 0.26)", "conduction_bottom_at": "near k = (0.01, 0, 0.56)", "valence_spin_splitting_meV": 0, "valence_spin_splitting_coefficient_α_eV_Å": 0, "conduction_spin_splitting_meV": 0, "conduction_spin_splitting_coefficient_α_eV_Å": 0}, "structure": {"cell": {"a": 22.231, "c": 9.041}, "sites": [["Pt", "18f", 0.0082, 0.0949, 0.159], ["Pt", "18f", 0.0273, 0.2988, 0.505], ["Br", "18f", 0.0082, 0.094, 0.6865], ["Br", "18f", 0.0212, 0.2019, 0.3537], ["Br", "18f", 0.0314, 0.3034, 0.0041], ["Br", "18f", 0.0354, 0.4868, 0.3237], ["Br", "18f", 0.052, 0.6011, 0.9943], ["Br", "18f", 0.0778, 0.8984, 0.9993]], "relaxed_in": "r²SCAN+rVV10", "starting_structure": "a measured one from the Crystallography Open Database"}, "ground_state": {"method": "r²SCAN+rVV10", "program": "dft", "energy_above_hull_meV_per_atom": 0, "magnetic_order": "none"}, "notes_on_the_results": {"notes": ["Without the coupling, neither edge is a threefold level that lies clear of the other bands, so no split-off energy is given."]}, "run_times": {"this_property": ["r²SCAN single point (48 atoms, 7 k-points): 57 s on 4 vCPUs (Intel Xeon).", "r²SCAN single point (48 atoms, 36 k-points): 18 s on 16 vCPUs (AMD EPYC).", "r²SCAN single point with band energies, 3 runs (48 atoms, 7 k-points): from 21 s (bands at 19 k-points) to 33 s (bands at 34 k-points) on 16 vCPUs (AMD EPYC), summing to 83 s.", "r²SCAN+SOC single point with band energies (48 atoms, 7 k-points, with a search for the band edges over many further k-points): 2.9 min on 16 vCPUs (Intel Xeon).", "Together these used 76 vCPU-minutes."]}}